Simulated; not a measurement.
{"formula": "Mg7FeSi4O16", "space_group": "P-1", "property": "electric field gradients and quadrupole couplings", "method": {"name": "r²SCAN+U (U = 2.5 eV on Fe)", "program": "dft", "known_error": "In our tests on 74 crystals, none a known magnet or with a U, 83 quadrupole couplings lay typically 10% from the measured ones, but small ones can be far off, and in four salts with nearly degenerate d orbitals Fe's Mössbauer splittings were mostly 1.6 to 3 times too large."}, "notes": ["The gradients are for atoms at rest. Vzz is the tensor's principal value of largest size. A coupling is the size of eQVzz/h, for the isotope's tabulated quadrupole moment Q (Stone, IAEA, INDC(NDS)-0833, 2021). A site's number counts its element's sites in the structure's order.", "The gradients are those of the magnetic state, whose order, uneven filling of the orbitals or slight distortion can give a site a gradient or an asymmetry that the structure's symmetry forbids. Where it makes a site's atoms differ, the largest is given. An NQR line leaves out the hyperfine field of that order, which would split it.", "The remaining notes are on the crystal's structure and ground state.", "In our tests on oxides, the gap in r²SCAN with a U missed measured ones by 0.5 eV on average, and was about as often too wide as too narrow.", "r²SCAN+U can choose the wrong magnetic order, or give one to a crystal that really has none."], "caution": "Some of these results are doubtful; see the notes after them.", "structure": {"cell": {"a": 4.771, "b": 5.98, "c": 10.219, "alpha": 89.87, "beta": 89.87, "gamma": 89.7}, "sites": [["Mg", "1a", 0, 0, 0], ["Mg", "1c", 0, 0.5, 0], ["Mg", "1f", 0.5, 0, 0.5], ["Mg", "2i", 0.0095, 0.7494, 0.2757], ["Mg", "2i", 0.493, 0.7506, 0.7784], ["Fe", "1h", 0.5, 0.5, 0.5], ["Si", "2i", 0.0721, 0.2463, 0.4035], ["Si", "2i", 0.4261, 0.2499, 0.9064], ["O", "2i", 0.2107, 0.2469, 0.5519], ["O", "2i", 0.2146, 0.4621, 0.3315], ["O", "2i", 0.2255, 0.029, 0.3367], ["O", "2i", 0.2348, 0.7502, 0.0909], ["O", "2i", 0.2676, 0.7542, 0.5954], ["O", "2i", 0.277, 0.0338, 0.8372], ["O", "2i", 0.2773, 0.249, 0.0531], ["O", "2i", 0.2779, 0.4679, 0.8376]], "relaxed_in": "r²SCAN+U (U = 2.5 eV on Fe)", "starting_structure": "a calculated one from the Materials Project"}, "values": {"sites": {"Mg1": {"Vzz_1e21_V_per_m2": 1.06, "asymmetry": 0.77, "Vzz_axis": "at 68° to its shortest bond (to O)", "isotope": "25Mg", "quadrupole_coupling_size_MHz": 5.11, "highest_NQR_line_MHz": 1.4}, "Mg2": {"Vzz_1e21_V_per_m2": -1.04, "asymmetry": 0.83, "Vzz_axis": "at 23° to its shortest bond (to O)", "isotope": "25Mg", "quadrupole_coupling_size_MHz": 4.99, "highest_NQR_line_MHz": 1.36}, "Mg3": {"Vzz_1e21_V_per_m2": 1.0, "asymmetry": 0.68, "Vzz_axis": "at 63° to its shortest bond (to O)", "isotope": "25Mg", "quadrupole_coupling_size_MHz": 4.79, "highest_NQR_line_MHz": 1.34}, "Mg4": {"Vzz_1e21_V_per_m2": 0.96, "asymmetry": 0.49, "Vzz_axis": "at 60° to its shortest bond (to O)", "isotope": "25Mg", "quadrupole_coupling_size_MHz": 4.63, "highest_NQR_line_MHz": 1.33}, "Mg5": {"Vzz_1e21_V_per_m2": 0.89, "asymmetry": 0.28, "Vzz_axis": "at 81° to its shortest bond (to O)", "isotope": "25Mg", "quadrupole_coupling_size_MHz": 4.3, "highest_NQR_line_MHz": 1.27}, "Fe": {"Vzz_1e21_V_per_m2": 18.8, "asymmetry": 0.21}, "Si1": {"Vzz_1e21_V_per_m2": -1.55, "asymmetry": 0.97}, "Si2": {"Vzz_1e21_V_per_m2": -1.88, "asymmetry": 0.82}, "O1": {"Vzz_1e21_V_per_m2": 3.72, "asymmetry": 0.53, "isotope": "17O", "quadrupole_coupling_size_MHz": 2.3, "highest_NQR_line_MHz": 0.658}, "O2": {"Vzz_1e21_V_per_m2": 3.7, "asymmetry": 0.24, "isotope": "17O", "quadrupole_coupling_size_MHz": 2.29, "highest_NQR_line_MHz": 0.679}, "O3": {"Vzz_1e21_V_per_m2": 4.24, "asymmetry": 0.18, "isotope": "17O", "quadrupole_coupling_size_MHz": 2.62, "highest_NQR_line_MHz": 0.782}, "O4": {"Vzz_1e21_V_per_m2": 5.01, "asymmetry": 0.26, "isotope": "17O", "quadrupole_coupling_size_MHz": 3.1, "highest_NQR_line_MHz": 0.919}, "O5": {"Vzz_1e21_V_per_m2": 4.84, "asymmetry": 0.27, "isotope": "17O", "quadrupole_coupling_size_MHz": 3.0, "highest_NQR_line_MHz": 0.887}, "O6": {"Vzz_1e21_V_per_m2": 4.3, "asymmetry": 0.2, "isotope": "17O", "quadrupole_coupling_size_MHz": 2.66, "highest_NQR_line_MHz": 0.792}, "O7": {"Vzz_1e21_V_per_m2": 4.42, "asymmetry": 0.42, "isotope": "17O", "quadrupole_coupling_size_MHz": 2.74, "highest_NQR_line_MHz": 0.795}, "O8": {"Vzz_1e21_V_per_m2": 4.15, "asymmetry": 0.17, "isotope": "17O", "quadrupole_coupling_size_MHz": 2.57, "highest_NQR_line_MHz": 0.766}}}, "ground_state": {"method": "r²SCAN+U", "program": "dft", "energy_above_hull_meV_per_atom": 1, "magnetic_order": "ferromagnetic", "kind_of_order_is_decided_in_this_method": false}, "notes_on_the_results": {"notes": ["Where the asymmetry is near 1, Vzz's sign and axis say little.", "The remaining notes are on the crystal's structure and ground state.", "The magnetic order is undecided, since the lowest states are too close to rank with confidence.", "The gap depends on the order: in r²SCAN+U and on the same k-points, another state, with opposed spins and no net moment, has a gap that is 0.10 eV wider.", "The electrons with a U may settle in several states, and this is the lowest that a search found in this cell."]}, "run_times": {"this_property": ["r²SCAN+U single point with electric field gradients (28 atoms, 128 k-points, spin-polarised): 41 s on 16 vCPUs (AMD EPYC)."]}}